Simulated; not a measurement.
{"formula": "C12H10N2O3", "space_group": "P-1", "property": "Bader charges", "method": {"name": "r²SCAN+rVV10, with Bader's analysis of the density", "program": "our DFT code", "known_error": "In our tests on over 100 crystals, our DFT code's and VASP's mean charges of an element differed by 0.01 e in the median, and by about 0.3 e at most, in perchlorates, where our DFT code's match a calculation with all the electrons."}, "notes": ["Sites are numbered by element in the order of the structure's list, and are given only where an element's atoms differ by 0.05 e or more.", "A Bader charge is not an oxidation state: in a salt it's usually smaller, and in an alloy it also counts how the atoms share the space.", "Our own script averages the atoms' charges, and gives any maximum of the density on a bond between two like atoms of a non-metal or metalloid to those atoms.", "The remaining notes are on the crystal's structure and ground state.", "In a crystal of molecules, the gap in r²SCAN+rVV10 was typically 35 to 45% narrower than by G₀W₀ in our tests."], "values": {"mean_charges_e": {"C": 0.18, "H": 0.1, "O": -0.73, "N": -0.49}, "charges_of_unlike_sites_e": {"C1": 0.99, "C2": 0.34, "C3": -0.05, "C4": -0.01, "C5": 0.0, "C6": -0.03, "C7": 0.23, "C8": -0.03, "C9": 0.01, "C10": 0.39, "C11": -0.01, "C12": 0.38, "H1": 0.1, "H2": 0.05, "H3": 0.12, "H4": 0.08, "H5": 0.14, "H6": 0.12, "H7": 0.06, "H8": 0.08, "H9": 0.09, "H10": 0.15, "O1": -1.2, "O2": -0.5, "O3": -0.5, "N1": 0.35, "N2": -1.33}, "mean_basin_volumes_Å3": {"C": 10.1, "H": 6.1, "O": 16.8, "N": 9.1}}, "structure": {"cell": {"a": 7.101, "b": 8.194, "c": 9.104, "alpha": 103.82, "beta": 97.72, "gamma": 95.49}, "sites": [["C", "2i", 0.07, 0.2613, 0.0055], ["C", "2i", 0.1168, 0.7068, 0.9649], ["C", "2i", 0.1636, 0.5754, 0.8521], ["C", "2i", 0.2249, 0.8627, 0.6034], ["C", "2i", 0.2318, 0.026, 0.5862], ["C", "2i", 0.2474, 0.7314, 0.4807], ["C", "2i", 0.2611, 0.0574, 0.4468], ["C", "2i", 0.2739, 0.7646, 0.3416], ["C", "2i", 0.2809, 0.9277, 0.3196], ["C", "2i", 0.3065, 0.9578, 0.1661], ["C", "2i", 0.363, 0.5936, 0.8644], ["C", "2i", 0.4352, 0.7354, 0.9844], ["H", "2i", 0.0617, 0.4793, 0.7702], ["H", "2i", 0.1852, 0.3559, 0.0823], ["H", "2i", 0.2022, 0.0358, 0.1322], ["H", "2i", 0.2013, 0.838, 0.7118], ["H", "2i", 0.2137, 0.1298, 0.6796], ["H", "2i", 0.244, 0.6027, 0.4931], ["H", "2i", 0.289, 0.6608, 0.2465], ["H", "2i", 0.4482, 0.0268, 0.1735], ["H", "2i", 0.4463, 0.5156, 0.7928], ["H", "2i", 0.4187, 0.207, 0.9683], ["O", "2i", 0.1091, 0.1427, 0.9078], ["O", "2i", 0.2269, 0.3372, 0.5482], ["O", "2i", 0.3179, 0.273, 0.327], ["N", "2i", 0.2688, 0.2338, 0.4399], ["N", "2i", 0.2871, 0.8036, 0.044]], "relaxed_in": "r²SCAN+rVV10", "starting_structure": "a measured one from the Crystallography Open Database"}, "ground_state": {"method": "r²SCAN+rVV10", "program": "our DFT code", "energy_above_hull_meV_per_atom": 357, "magnetic_order": "none"}, "notes_on_the_results": {"notes": ["The remaining notes are on the crystal's structure and ground state.", "Its volume ends 5% smaller than in the measured structure from which it began. The calculation leaves out thermal and zero-point expansion."]}, "run_times": {"this_property": ["Our DFT code, r²SCAN+rVV10 single point with Bader charges (54 atoms, 96 k-points): 73 s on 16 vCPUs (Intel Xeon)."]}}